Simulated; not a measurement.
{"material": "Cu₃Au(111) on Mo₂N(001) (anti-anatase structure)", "family": "metal films on conducting carbides and nitrides", "design": {"metal": "Cu3Au(111)", "substrate": "Mo2N(001)"}, "interface": "Cu₃Au(111) on Mo₂N(001) (anti-anatase structure)", "metal_structure": "L1₂", "model": "A clean film on a clean face, at 0 K. It is strained to a common cell with at least six of its atoms to a layer, and never to a smaller one or a multiple of that, even where the two lattices match, so it usually meets the face at many different sites. The work of adhesion is the work to part them, or twice the metal's surface energy if that is less. The contact angle follows from it by the Young–Dupré equation.", "method": "r²SCAN+rVV10 with PAW at 450 eV, in the DFT code. The learned potential PET-MAD searched for the face's reconstruction and the film's placing, and DFT relaxed the lowest that it found, with the ceramic's lower half held and the film's outer layers rigid. There is no dipole correction. The metal's surface energy is for the film's own strain, by r²SCAN+rVV10, with its own PAW datasets and a smooth cutoff centred on 450 eV. The crystal was strained in the plane as the film is, and its planes' spacing was relaxed. A slab of eight such planes, with one cell in the plane and so no room to reconstruct, was relaxed along its normal, and counted from that crystal. Left free, its planes had moved sideways by under 0.5 Å. With no strain that method gives 1.63 J/m², against 1.63 at 450 eV in the DFT code. Each material's crystal, the ceramic's surface energy and an insulator's band edges were calculated once beforehand, and aren't among this design's timed runs. The crystals and edges are from the DFT code, and a surface energy whose method isn't given above is from the DFT code.", "check_against_measurements": {"summary": "The work of adhesion was compared with published wetting, mostly read at second hand (Samsonov 1980, Xiao 1996, Nicholas 1998, Frage 2002, and others). Nearly all is of liquid drops, whose works were divided by 0.78, the median ratio of the liquids' measured tensions to the calculated surface energies. Only six pairs on these crystals were scored, too few for a verdict. Changes between Ag, Cu, Co and Ni on TiN were 0.89 J/m² off, against 1.68 for predicting none. The one change of substrate was 2.7 J/m² off, against a single doubtful angle for Co on ZrN, so the least change is supported only for a change of metal. On TiN and TiC, Ag, Cu, Co and Sn came out 0.5 to 1.2 J/m² too high. Pairs that reacted in the laboratory or were disputed were left out, though some are allowed here, such as Co on TiC. The angle was not scored, and the height is unchecked. Those six are all on the rock salt structure. Two that were found later, Cu on Mo₂C and Ag on Ti₂SnC, were missed by 0.1 and 0.2 J/m². The second was calculated to wet fully, so its value is just twice silver's surface energy. The other structures are unchecked, as are films of Sb, Bi and compounds.", "properties": {"work of adhesion": {"bar": "missed, with an error in a change of 1.30 J/m² where at most 0.45 was allowed, on 4 independent changes where 8 were needed", "least_change_taken_as_resolved": "1.5 J/m²"}}}, "warnings": ["The film is perfectly ordered, and none of its elements is let gather at a face. Its contact angle is only formal."], "caution": "Some of these results are doubtful; see the notes after them.", "work_of_adhesion_J_per_m2": 2.93, "work_to_part_J_per_m2": 2.93, "work_to_part_before_sides_relax_J_per_m2": 3.31, "work_to_part_by_PET_MAD_J_per_m2": 2.33, "given_back_as_sides_relax_J_per_m2": {"film": 0.19, "ceramic": 0.19}, "contact_angle_degrees": 21, "metal_surface_energy_J_per_m2": 1.52, "ceramic_surface_energy_mean_of_both_faces_J_per_m2": 2.3, "first_layer_above_highest_ceramic_atom_angstrom": 2.32, "first_layer_to_nearest_ceramic_atom": {"Au–Mo": {"least_angstrom": 2.73, "mean_angstrom": 2.75, "film_atoms": 5, "film_atoms_near_the_least": 5, "near_means_within_angstrom": 0.35}, "Au–N": {"least_angstrom": 3.32, "mean_angstrom": 3.36, "film_atoms": 5, "film_atoms_near_the_least": 5, "near_means_within_angstrom": 0.35}, "Cu–Mo": {"least_angstrom": 2.64, "mean_angstrom": 2.76, "film_atoms": 15, "film_atoms_near_the_least": 15, "near_means_within_angstrom": 0.35}, "Cu–N": {"least_angstrom": 2.34, "mean_angstrom": 2.95, "film_atoms": 15, "film_atoms_near_the_least": 4, "near_means_within_angstrom": 0.35}}, "in_the_top_angstrom_of_a_cell_of_the_bare_face": "1 N and 2 Mo", "area_angstrom2": 108.3, "film_principal_strains": [-0.03, -0.0666], "angle_as_laid_between_film_shortest_in_plane_bond_and_face_shortest_repeat_degrees": 0.0, "k_mesh": [3, 2, 1], "crystals": ["Mo₂N is indexed in I41/amd, with a = 4.248 Å, c = 7.903 Å, as DFT relaxed it. It started from the Crystallography Open Database's entry 1541975, which PET-MAD relaxed first.", "Cu₃Au is indexed in Pm-3m, with a = 3.716 Å, as DFT relaxed it. It started from the Crystallography Open Database's entry 9013496, which PET-MAD relaxed first."], "structure_relaxed_by_PET_MAD": {"cell_angstrom": [[-8.495, 0.0, 0.0], [-4.248, -12.743, 0.0], [0.0, 0.0, 30.35]], "elements": ["Mo", "Mo", "Mo", "Mo", "Mo", "Mo", "N", "N", "N", "N", "N", "N", "Mo", "Mo", "Mo", "Mo", "Mo", "Mo", "Mo", "Mo", "Mo", "Mo", "Mo", "Mo", "N", "N", "N", "N", "N", "N", "Mo", "Mo", "Mo", "Mo", "Mo", "Mo", "Mo", "Mo", "Mo", "Mo", "Mo", "Mo", "N", "N", "N", "N", "N", "N", "Mo", "Mo", "Mo", "Mo", "Mo", "Mo", "Mo", "Mo", "Mo", "Mo", "Mo", "Mo", "N", "N", "N", "N", "N", "N", "Mo", "Mo", "Mo", "Mo", "Mo", "Mo", "Mo", "Mo", "Mo", "Mo", "Mo", "Mo", "N", "N", "N", "N", "N", "N", "Mo", "Mo", "Mo", "Mo", "Mo", "Mo", "Mo", "Mo", "Mo", "Mo", "Mo", "Mo", "N", "N", "N", "N", "N", "N", "Mo", "Mo", "Mo", "Mo", "Mo", "Mo", "Cu", "Cu", "Cu", "Cu", "Cu", "Cu", "Cu", "Cu", "Cu", "Cu", "Cu", "Cu", "Cu", "Cu", "Cu", "Au", "Au", "Au", "Au", "Au", "Cu", "Cu", "Cu", "Cu", "Cu", "Cu", "Cu", "Cu", "Cu", "Cu", "Cu", "Cu", "Cu", "Cu", "Cu", "Au", "Au", "Au", "Au", "Au", "Cu", "Cu", "Cu", "Cu", "Cu", "Cu", "Cu", "Cu", "Cu", "Cu", "Cu", "Cu", "Cu", "Cu", "Cu", "Au", "Au", "Au", "Au", "Au", "Cu", "Cu", "Cu", "Cu", "Cu", "Cu", "Cu", "Cu", "Cu", "Cu", "Cu", "Cu", "Cu", "Cu", "Cu", "Au", "Au", "Au", "Au", "Au"], "positions_angstrom": [[-8.483, -8.494, 5.77], [-8.483, -4.247, 5.77], [-4.236, -8.494, 5.77], [-4.236, -4.247, 5.77], [-8.483, -12.742, 5.77], [-12.731, -12.742, 5.77], [-8.496, -6.373, 5.5], [-8.496, -2.125, 5.5], [-4.248, -6.373, 5.5], [-4.248, -2.125, 5.5], [-8.496, -10.62, 5.5], [-4.248, -10.62, 5.5], [-6.372, -6.37, 5.861], [-6.372, -2.122, 5.861], [-2.124, -6.37, 5.861], [-2.124, -2.122, 5.861], [-6.372, -10.618, 5.861], [-10.62, -10.618, 5.861], [-6.368, -8.497, 7.546], [-6.368, -4.25, 7.546], [-10.616, -8.497, 7.546], [-2.12, -4.25, 7.546], [-2.12, -0.002, 7.546], [-6.368, -0.002, 7.546], [-8.496, -8.496, 7.765], [-8.496, -4.248, 7.765], [-4.248, -8.496, 7.765], [-4.248, -4.248, 7.765], [-4.248, -0.001, 7.765], [-0.001, -0.001, 7.765], [-8.502, -6.372, 7.66], [-8.502, -2.124, 7.66], [-4.254, -6.372, 7.66], [-4.254, -2.124, 7.66], [-8.502, -10.62, 7.66], [-4.254, -10.62, 7.66], [-6.372, -6.372, 9.612], [-6.372, -2.124, 9.612], [-2.124, -6.372, 9.612], [-2.124, -2.124, 9.612], [-6.372, -10.619, 9.612], [-10.619, -10.619, 9.612], [-6.372, -8.496, 9.722], [-6.372, -4.248, 9.722], [-10.619, -8.496, 9.722], [-2.124, -4.248, 9.722], [-2.124, 0.0, 9.722], [-6.372, 0.0, 9.722], [-8.496, -8.496, 9.832], [-8.496, -4.248, 9.832], [-4.248, -8.496, 9.832], [-4.248, -4.248, 9.832], [-4.248, 0.0, 9.832], [0.0, 0.0, 9.832], [-8.493, -6.375, 11.502], [-8.493, -2.124, 11.502], [-4.248, -6.375, 11.498], [-4.249, -2.124, 11.497], [-8.494, -10.619, 11.494], [-4.246, -10.622, 11.494], [-6.377, -6.349, 11.721], [-6.377, -2.108, 11.719], [-2.129, -6.349, 11.704], [-2.129, -2.107, 11.704], [-6.376, -10.6, 11.701], [-10.624, -10.6, 11.702], [-6.369, -8.472, 11.77], [-6.37, -4.23, 11.772], [-10.614, -8.478, 11.773], [-2.122, -4.23, 11.777], [-2.119, 0.016, 11.774], [-6.369, 0.012, 11.77], [-8.51, -8.484, 13.716], [-8.513, -4.232, 13.775], [-4.259, -8.486, 13.714], [-4.254, -4.232, 13.758], [-8.506, -12.724, 13.711], [-4.262, -12.726, 13.712], [-8.494, -6.346, 13.582], [-8.494, -2.118, 13.581], [-4.257, -6.348, 13.572], [-4.256, -2.115, 13.571], [-8.5, -10.602, 13.563], [-4.25, -10.604, 13.563], [-6.368, -6.339, 13.858], [-6.368, -2.129, 13.856], [-10.614, -6.352, 13.827], [-2.119, -2.122, 13.827], [-6.365, -10.598, 13.84], [-10.613, -10.615, 13.844], [-6.381, -8.475, 15.57], [-6.382, -4.215, 15.666], [-10.63, -8.46, 15.565], [-2.134, -4.226, 15.695], [-2.135, 0.028, 15.563], [-6.381, 0.026, 15.564], [-8.521, -8.506, 15.773], [-8.517, -4.245, 15.838], [-4.262, -8.494, 15.773], [-4.26, -4.244, 15.818], [-8.51, -12.739, 15.773], [-12.767, -12.728, 15.77], [-8.496, -6.375, 15.659], [-8.489, -2.115, 15.659], [-4.183, -6.364, 15.642], [-4.187, -2.126, 15.643], [-8.44, -10.623, 15.651], [-4.213, -10.612, 15.65], [-12.712, -13.188, 18.099], [-16.94, -10.636, 18.368], [-16.967, -20.744, 18.034], [-12.69, -18.265, 18.306], [-16.968, -15.684, 18.286], [-12.687, -15.639, 18.325], [-16.969, -13.166, 18.005], [-12.693, -10.53, 18.368], [-21.204, -20.719, 18.117], [-16.968, -18.225, 18.268], [-19.094, -14.557, 17.467], [-14.826, -11.85, 18.105], [-10.58, -9.306, 18.134], [-19.094, -19.363, 17.456], [-14.864, -16.956, 18.4], [-14.837, -14.52, 17.677], [-10.602, -11.866, 18.159], [-14.849, -9.291, 18.181], [-14.838, -19.402, 17.684], [-19.092, -16.957, 18.419], [-15.577, -13.132, 20.162], [-11.306, -10.603, 20.49], [-19.825, -20.774, 20.409], [-15.55, -18.272, 20.438], [-11.308, -15.671, 20.552], [-15.549, -15.638, 20.443], [-11.332, -13.143, 20.383], [-15.555, -10.571, 20.492], [-15.576, -20.779, 20.203], [-19.806, -18.242, 20.548], [-13.464, -14.4, 20.365], [-17.69, -11.865, 20.469], [-13.44, -9.305, 20.475], [-13.461, -19.511, 20.357], [-17.649, -16.956, 20.54], [-17.696, -14.385, 20.404], [-13.456, -11.882, 20.46], [-9.206, -9.289, 20.464], [-17.698, -19.524, 20.398], [-13.43, -16.956, 20.518], [-14.11, -15.681, 22.705], [-18.358, -13.132, 22.705], [-14.11, -10.584, 22.705], [-14.11, -20.778, 22.705], [-18.358, -18.23, 22.705], [-14.11, -13.132, 22.705], [-9.862, -10.584, 22.705], [-18.358, -20.778, 22.705], [-14.11, -18.23, 22.705], [-18.358, -15.681, 22.705], [-16.234, -14.407, 22.705], [-11.986, -11.858, 22.705], [-16.234, -9.309, 22.705], [-16.234, -19.504, 22.705], [-11.986, -16.955, 22.705], [-11.986, -14.407, 22.705], [-16.234, -11.858, 22.705], [-11.986, -9.309, 22.705], [-20.482, -19.504, 22.705], [-16.234, -16.955, 22.705], [-12.694, -13.132, 24.85], [-16.942, -10.584, 24.85], [-16.942, -20.778, 24.85], [-12.694, -18.23, 24.85], [-16.942, -15.681, 24.85], [-12.694, -15.681, 24.85], [-16.942, -13.132, 24.85], [-12.694, -10.584, 24.85], [-21.19, -20.778, 24.85], [-16.942, -18.23, 24.85], [-19.066, -14.407, 24.85], [-14.818, -11.858, 24.85], [-10.57, -9.309, 24.85], [-19.066, -19.504, 24.85], [-14.818, -16.955, 24.85], [-14.818, -14.407, 24.85], [-10.57, -11.858, 24.85], [-14.818, -9.309, 24.85], [-14.818, -19.504, 24.85], [-19.066, -16.955, 24.85]]}, "structure_relaxed_by_DFT": {"cell_angstrom": [[-8.495, 0.0, 0.0], [-4.248, -12.743, 0.0], [0.0, 0.0, 30.35]], "elements": ["Mo", "Mo", "Mo", "Mo", "Mo", "Mo", "N", "N", "N", "N", "N", "N", "Mo", "Mo", "Mo", "Mo", "Mo", "Mo", "Mo", "Mo", "Mo", "Mo", "Mo", "Mo", "N", "N", "N", "N", "N", "N", "Mo", "Mo", "Mo", "Mo", "Mo", "Mo", "Mo", "Mo", "Mo", "Mo", "Mo", "Mo", "N", "N", "N", "N", "N", "N", "Mo", "Mo", "Mo", "Mo", "Mo", "Mo", "Mo", "Mo", "Mo", "Mo", "Mo", "Mo", "N", "N", "N", "N", "N", "N", "Mo", "Mo", "Mo", "Mo", "Mo", "Mo", "Mo", "Mo", "Mo", "Mo", "Mo", "Mo", "N", "N", "N", "N", "N", "N", "Mo", "Mo", "Mo", "Mo", "Mo", "Mo", "Mo", "Mo", "Mo", "Mo", "Mo", "Mo", "N", "N", "N", "N", "N", "N", "Mo", "Mo", "Mo", "Mo", "Mo", "Mo", "Cu", "Cu", "Cu", "Cu", "Cu", "Cu", "Cu", "Cu", "Cu", "Cu", "Cu", "Cu", "Cu", "Cu", "Cu", "Au", "Au", "Au", "Au", "Au", "Cu", "Cu", "Cu", "Cu", "Cu", "Cu", "Cu", "Cu", "Cu", "Cu", "Cu", "Cu", "Cu", "Cu", "Cu", "Au", "Au", "Au", "Au", "Au", "Cu", "Cu", "Cu", "Cu", "Cu", "Cu", "Cu", "Cu", "Cu", "Cu", "Cu", "Cu", "Cu", "Cu", "Cu", "Au", "Au", "Au", "Au", "Au", "Cu", "Cu", "Cu", "Cu", "Cu", "Cu", "Cu", "Cu", "Cu", "Cu", "Cu", "Cu", "Cu", "Cu", "Cu", "Au", "Au", "Au", "Au", "Au"], "positions_angstrom": [[-8.483, -8.494, 5.77], [-8.483, -4.247, 5.77], [-4.236, -8.494, 5.77], [-4.236, -4.247, 5.77], [-8.483, -12.742, 5.77], [-12.731, -12.742, 5.77], [-8.496, -6.373, 5.5], [-8.496, -2.125, 5.5], [-4.248, -6.373, 5.5], [-4.248, -2.125, 5.5], [-8.496, -10.62, 5.5], [-4.248, -10.62, 5.5], [-6.372, -6.37, 5.861], [-6.372, -2.122, 5.861], [-2.124, -6.37, 5.861], [-2.124, -2.122, 5.861], [-6.372, -10.618, 5.861], [-10.62, -10.618, 5.861], [-6.368, -8.497, 7.546], [-6.368, -4.25, 7.546], [-10.616, -8.497, 7.546], [-2.12, -4.25, 7.546], [-2.12, -0.002, 7.546], [-6.368, -0.002, 7.546], [-8.496, -8.496, 7.765], [-8.496, -4.248, 7.765], [-4.248, -8.496, 7.765], [-4.248, -4.248, 7.765], [-4.248, -0.001, 7.765], [-0.001, -0.001, 7.765], [-8.502, -6.372, 7.66], [-8.502, -2.124, 7.66], [-4.254, -6.372, 7.66], [-4.254, -2.124, 7.66], [-8.502, -10.62, 7.66], [-4.254, -10.62, 7.66], [-6.372, -6.372, 9.612], [-6.372, -2.124, 9.612], [-2.124, -6.372, 9.612], [-2.124, -2.124, 9.612], [-6.372, -10.619, 9.612], [-10.619, -10.619, 9.612], [-6.372, -8.496, 9.722], [-6.372, -4.248, 9.722], [-10.619, -8.496, 9.722], [-2.124, -4.248, 9.722], [-2.124, 0.0, 9.722], [-6.372, 0.0, 9.722], [-8.496, -8.496, 9.832], [-8.496, -4.248, 9.832], [-4.248, -8.496, 9.832], [-4.248, -4.248, 9.832], [-4.248, 0.0, 9.832], [0.0, 0.0, 9.832], [-8.496, -6.368, 11.5], [-8.496, -2.122, 11.5], [-4.248, -6.366, 11.496], [-4.248, -2.123, 11.496], [-8.496, -10.615, 11.494], [-4.248, -10.617, 11.495], [-6.373, -6.378, 11.728], [-6.372, -2.134, 11.725], [-2.124, -6.379, 11.726], [-2.124, -2.133, 11.726], [-6.372, -10.627, 11.72], [-10.62, -10.628, 11.72], [-6.365, -8.499, 11.781], [-6.365, -4.254, 11.78], [-10.613, -8.5, 11.782], [-2.12, -4.253, 11.778], [-2.119, -0.006, 11.782], [-6.366, -0.008, 11.78], [-8.505, -8.505, 13.657], [-8.513, -4.252, 13.704], [-4.248, -8.504, 13.658], [-4.241, -4.252, 13.684], [-8.495, -12.741, 13.657], [-4.255, -12.74, 13.655], [-8.496, -6.371, 13.58], [-8.496, -2.132, 13.579], [-4.247, -6.374, 13.572], [-4.246, -2.13, 13.573], [-8.494, -10.622, 13.566], [-4.247, -10.623, 13.568], [-6.37, -6.362, 13.852], [-6.37, -2.142, 13.849], [-10.615, -6.366, 13.851], [-2.119, -2.134, 13.851], [-6.367, -10.614, 13.851], [-10.613, -10.624, 13.85], [-6.377, -8.482, 15.542], [-6.372, -4.24, 15.61], [-10.618, -8.488, 15.549], [-2.133, -4.25, 15.631], [-2.123, 0.0, 15.541], [-6.378, -0.019, 15.537], [-8.503, -8.512, 15.713], [-8.503, -4.25, 15.753], [-4.25, -8.508, 15.716], [-4.252, -4.25, 15.729], [-8.497, -12.74, 15.718], [-12.75, -12.736, 15.713], [-8.477, -6.386, 15.663], [-8.472, -2.114, 15.664], [-4.232, -6.389, 15.648], [-4.239, -2.113, 15.65], [-8.471, -10.632, 15.669], [-4.218, -10.622, 15.67], [-12.728, -13.192, 18.131], [-16.963, -10.628, 18.323], [-16.981, -20.738, 18.05], [-12.711, -18.279, 18.313], [-16.978, -15.687, 18.273], [-12.708, -15.631, 18.325], [-16.983, -13.166, 18.014], [-12.72, -10.533, 18.323], [-21.224, -20.71, 18.155], [-16.977, -18.228, 18.26], [-19.102, -14.544, 17.484], [-14.845, -11.848, 18.068], [-10.601, -9.3, 18.112], [-19.102, -19.378, 17.448], [-14.872, -16.959, 18.323], [-14.85, -14.511, 17.673], [-10.622, -11.86, 18.118], [-14.869, -9.287, 18.152], [-14.851, -19.41, 17.657], [-19.115, -16.962, 18.345], [-15.57, -13.128, 20.177], [-11.306, -10.6, 20.448], [-19.817, -20.775, 20.388], [-15.55, -18.263, 20.405], [-11.302, -15.677, 20.5], [-15.547, -15.645, 20.412], [-11.322, -13.138, 20.362], [-15.553, -10.574, 20.454], [-15.568, -20.779, 20.229], [-19.8, -18.235, 20.502], [-13.464, -14.397, 20.393], [-17.693, -11.865, 20.429], [-13.443, -9.305, 20.438], [-13.463, -19.513, 20.39], [-17.654, -16.955, 20.477], [-17.69, -14.385, 20.387], [-13.452, -11.874, 20.417], [-9.201, -9.297, 20.422], [-17.693, -19.522, 20.387], [-13.434, -16.956, 20.465], [-14.118, -15.689, 22.648], [-18.366, -13.14, 22.648], [-14.118, -10.592, 22.648], [-14.118, -20.786, 22.648], [-18.366, -18.237, 22.648], [-14.118, -13.14, 22.648], [-9.87, -10.592, 22.648], [-18.366, -20.786, 22.648], [-14.118, -18.237, 22.648], [-18.366, -15.689, 22.648], [-16.242, -14.414, 22.648], [-11.994, -11.866, 22.648], [-16.242, -9.317, 22.648], [-16.242, -19.512, 22.648], [-11.994, -16.963, 22.648], [-11.994, -14.414, 22.648], [-16.242, -11.866, 22.648], [-11.994, -9.317, 22.648], [-20.49, -19.512, 22.648], [-16.242, -16.963, 22.648], [-12.702, -13.14, 24.793], [-16.95, -10.592, 24.793], [-16.95, -20.786, 24.793], [-12.702, -18.237, 24.793], [-16.95, -15.689, 24.793], [-12.702, -15.689, 24.793], [-16.95, -13.14, 24.793], [-12.702, -10.592, 24.793], [-21.198, -20.786, 24.793], [-16.95, -18.237, 24.793], [-19.074, -14.414, 24.793], [-14.826, -11.866, 24.793], [-10.578, -9.317, 24.793], [-19.074, -19.512, 24.793], [-14.826, -16.963, 24.793], [-14.826, -14.414, 24.793], [-10.578, -11.866, 24.793], [-14.826, -9.317, 24.793], [-14.826, -19.512, 24.793], [-19.074, -16.963, 24.793]]}, "notes_on_the_results": {"warnings": ["To fit the cell, the film's area is reduced by over 5%. The metal's surface energy is that strained film's. The comparison with measurements used unstrained ones, so it doesn't test this one.", "The work to part, the contact angle and any cap on the work of adhesion are the strained film's too. A thick film or a drop would shed the strain, and its values would need a less strained cell."]}, "run_times": ["search of a film's placings with PET-MAD (188 atoms): 445 s on 16 vCPUs (AMD EPYC).", "r²SCAN+rVV10 relaxation of a slab, 5 runs (80 to 188 atoms): 112 to 2,421 s each on 16 vCPUs (AMD EPYC).", "r²SCAN+rVV10 relaxation of a metal's crystal and slab, 4 runs (32 atoms): 66 to 217 s each on 16 vCPUs (AMD EPYC, Intel Xeon)."]}